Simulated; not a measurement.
{"formula": "RbLiBa2I6", "space_group": "R3", "property": "Bader charges", "method": {"name": "r²SCAN+rVV10, with Bader's analysis of the density", "program": "our DFT code", "known_error": "In our tests on over 100 crystals, our DFT code's and VASP's mean charges of an element differed by 0.01 e in the median, and by about 0.3 e at most, in perchlorates, where our DFT code's match a calculation with all the electrons."}, "notes": ["A Bader charge is not an oxidation state: in a salt it's usually smaller, and in an alloy it also counts how the atoms share the space.", "Our own script averages the atoms' charges, and gives any maximum of the density on a bond between two like atoms of a non-metal or metalloid to those atoms.", "The values leave out spin–orbit coupling.", "The remaining notes are on the crystal's structure and ground state.", "The gap of a halide in r²SCAN+rVV10 is typically 25 to 35% too narrow, by our tests.", "With spin–orbit coupling a gap in r²SCAN+rVV10 is usually too narrow, so it needn't be nearer the real one than the gap without."], "values": {"mean_charges_e": {"Rb": 0.81, "Li": 0.92, "Ba": 1.52, "I": -0.8}, "mean_basin_volumes_Å3": {"Rb": 29.1, "Li": 4.5, "Ba": 30.4, "I": 59.6}}, "structure": {"cell": {"a": 8.512, "c": 22.462}, "sites": [["Rb", "3a", 0, 0, 0], ["Li", "3a", 0, 0, 0.4868], ["Ba", "3a", 0, 0, 0.2906], ["Ba", "3a", 0, 0, 0.8019], ["I", "9b", 0.0142, 0.3758, 0.2283], ["I", "9b", 0.0058, 0.7213, 0.4026]], "relaxed_in": "r²SCAN+rVV10", "starting_structure": "a calculated one from the Alexandria database"}, "ground_state": {"method": "r²SCAN+rVV10", "program": "our DFT code", "energy_above_hull_meV_per_atom": 100, "magnetic_order": "none"}, "notes_on_the_results": {"notes": ["The basins leave out 4% of the cell, where the density is under 0.001 electrons per bohr³."]}, "run_times": {"this_property": ["Our DFT code, r²SCAN+rVV10 single point with Bader charges (10 atoms, 98 k-points): 74 s on 4 vCPUs (Intel Xeon)."]}}